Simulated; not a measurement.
{"material": "Al0.83Sc0.17N with Y on 12.5% of the cation sites, stress-free", "series": ["Wurtzites with 6 Y on cation sites, in a cell of 48 formula units, stress-free: the host changes", "Al0.83Sc0.17N with 6 X on cation sites, in a cell of 48 formula units, stress-free: the element X changes", "Al0.83Sc0.17N with n Y on cation sites, in a cell of 48 formula units, stress-free: the number n changes"], "method": "Plane-wave PAW DFT in our DFT code, with static nuclei, in a neutral periodic cell of 48 formula units, Al34Sc8Y6N48. Structures were searched with the learned potential PET-MAD, which also proposed the steps, and relaxed on r²SCAN+rVV10's forces at the k-point (¼, ¼, ¼). Values in r²SCAN, PBEsol and LDA are each relaxed again in that functional, on its own lattice, and HSE06's are single points on the r²SCAN+rVV10 structures. Energies, gaps and charges are taken on four k-points that include Γ, after a search for lower electronic states, which also tries spin in the main method, and in the others if the gap is narrow. A gap is between the last filled and the first empty level there, a defect's included. The smooth cutoff is centred at 570 eV, or 510 eV in HSE06. The cell's size and c/a are free, and it keeps its hexagonal shape. The cations are in one fixed quasi-random arrangement. Coordinations are Hoppe's effective ones, with their weighted bond lengths. The dopants' and vacancies' sites aren't searched again in the reversed state, so it can differ in energy. Uniform reversal is a climbing elastic band on which the columns of atoms along c are held in step. The atoms are otherwise free. A barrier is its top over the starting state. That top wasn't tested for a second unstable direction, so a lower way may lie beside it. The polarisation is half the charge that a reversal moves along c, by Berry phases. Those phases, and the images' and the reversed state's energies, are at (¼, ¼, ¼). The steepest slope is the field along c at which the band's own path would run downhill throughout. Nothing is relaxed in a field, so it only estimates the intrinsic coercive field. Real films switch by nuclei and moving walls, at lower fields. The free path holds no atoms, and its barrier depends on the cell's size. It was searched with PET-MAD, on which its way between the saddles rests. The other methods have only the saddle that is highest in the main one.", "known_errors": ["The checks against measurements give mean differences, for r²SCAN+rVV10 unless another method is named. Our marks were set beforehand. A value's is in brackets, and changes between compositions or stresses have to be within 50% of their size, with 80% going the right way.", "The polarisation, against the remanent one of AlScN, AlBN, AlYN, AlGdN, GaScN and ZnMgO films: 7% off on 15 values (mark 10%); the changes are 37% off; 6 of 6 go the right way. This met our marks.", "The steepest slope of a uniform reversal's energy against its polarisation, in stress-free cells, against alloy films' coercive fields: 4.0 times as large on 9 values (mark 50%). This missed our marks. In clamped AlScN it's 6 times. Films switch by nuclei and moving walls.", "That slope's relative changes, against those of coercive fields: the changes are 39% off; 12 of 14 go the right way. This met our marks.", "Barriers have no measured values. Other dopants weren't checked, nor the effects of vacancies.", "VASP's r²SCAN+rVV10 differs by 1% on 6 barriers (of 228 meV per formula unit on average).", "In undoped crystals, on 24 barriers (of 409 meV per formula unit on average), the differences from the RPA are 3% for r²SCAN+rVV10, 4% for r²SCAN, 8% for PBEsol, 4% for LDA and 2% for HSE06.", "The free path is searched twice, the second time harder, and the lower sound one is kept. ", "Our DFT code warns that the Berry phases' mesh is coarse, but 2×2×4 k-points changed 7 polarisations by 0.2% at most.", "Another quasi-random arrangement of the dopants changed 12 uniform barriers by 4% on average, and 19 meV per formula unit at most."], "starting_state": {"r²SCAN+rVV10": {"a_A": 3.279, "c_A": 5.045, "c_over_a": 1.539, "mean_u": 0.3936, "least_and_most_buckling_of_a_column_A": [0.3, 0.65], "volume_per_cation_site_A3": 23.49, "by_element": {"Al": {"coordination": 3.9, "bond_A": 1.911, "bader_charge_e": 2.49}, "Y": {"coordination": 4.1, "bond_A": 2.209, "bader_charge_e": 1.96}, "Sc": {"coordination": 3.9, "bond_A": 2.08, "bader_charge_e": 1.88}, "N": {"coordination": 3.7, "bond_A": 1.946, "bader_charge_e": -2.32}}}, "gap_eV": {"r²SCAN+rVV10": 3.68, "HSE06": 4.47}}, "uniform_reversal": {"by the layered hexagonal structure": {"motion": "Each buckled layer flattens, and buckles the other way.", "barrier_meV_per_formula_unit": {"r²SCAN+rVV10": 143.2, "r²SCAN": 152.6, "PBEsol": 104.7, "LDA": 101.1, "HSE06": 139.0}, "polarisation_uC_per_cm2": {"r²SCAN+rVV10": 110.5, "r²SCAN": 110.9, "PBEsol": 109.1, "LDA": 110.1}, "steepest_slope_as_a_field_there_and_back_MV_per_cm": {"r²SCAN+rVV10": [17.9, 19.6], "r²SCAN": [18.8, 20.6], "PBEsol": [13.9, 15.5], "LDA": [13.8, 15.4]}, "reversed_state's_energy_meV_per_formula_unit": {"r²SCAN+rVV10": -0.5, "r²SCAN": -0.5, "PBEsol": -0.7, "LDA": -0.6}, "r²SCAN+rVV10": {"anions'_mean_travel_against_the_cations_A": 1.079, "effective_charge_of_an_anion_over_that_travel_e": -3.0, "images": {"charge_switched_uC_per_cm2": [0.0, 7.2, 17.0, 31.2, 52.1, 81.0, 126.9, 151.3, 175.0, 192.6, 204.9, 214.0, 221.1], "energy_meV_per_formula_unit": [0.0, 8.0, 30.9, 67.7, 109.3, 136.6, 142.7, 136.0, 107.2, 67.2, 31.9, 8.2, -0.5], "largest_force_left_eV_per_A": 0.03}}, "top": {"r²SCAN+rVV10": {"a_A": 3.441, "c_A": 4.378, "c_over_a": 1.272, "mean_u": 0.5147, "least_and_most_buckling_of_a_column_A": [-0.08, -0.03], "volume_per_cation_site_A3": 22.45, "by_element": {"Al": {"coordination": 4.3, "bond_A": 1.968, "bader_charge_e": 2.5}, "Y": {"coordination": 4.8, "bond_A": 2.224, "bader_charge_e": 1.95}, "Sc": {"coordination": 4.7, "bond_A": 2.112, "bader_charge_e": 1.88}, "N": {"coordination": 4.2, "bond_A": 2.007, "bader_charge_e": -2.33}}}, "gap_eV": {"r²SCAN+rVV10": 2.13, "HSE06": 2.91}}}}, "lowest_free_path_found": {"search": "PET-MAD relaxed 10 paths, towards 1 reversed state. The one that was kept, by its r²SCAN+rVV10 top, began as the route by the layered hexagonal structure, taken by single columns. It has 15 high summits in PET-MAD, of which r²SCAN+rVV10 refined 1.", "barrier_meV_per_formula_unit": {"r²SCAN+rVV10": 44.5, "r²SCAN": 42.6, "PBEsol": 42.2, "LDA": 43.8, "HSE06": 41.8}, "r²SCAN+rVV10": {"barrier_eV_per_cell": 2.14, "barrier_over_the_lowest_uniform_one": 0.31, "columns_at_the_top": {"under a fifth of the way": 18, "on their way": 2, "over four fifths of the way": 4}}, "top": {"r²SCAN+rVV10": {"a_A": 3.296, "c_A": 5.039, "c_over_a": 1.529, "mean_u": 0.4363, "least_and_most_buckling_of_a_column_A": [-0.6, 0.64], "volume_per_cation_site_A3": 23.7, "by_element": {"Al": {"coordination": 3.9, "bond_A": 1.905, "bader_charge_e": 2.49}, "Y": {"coordination": 4.2, "bond_A": 2.217, "bader_charge_e": 1.97}, "Sc": {"coordination": 3.9, "bond_A": 2.083, "bader_charge_e": 1.89}, "N": {"coordination": 3.6, "bond_A": 1.94, "bader_charge_e": -2.32}}}, "gap_eV": {"r²SCAN+rVV10": 3.25, "HSE06": 3.99}}}, "changes": {"from": "AlN with Sc on 16.7% of the cation sites, stress-free", "the barrier to uniform reversal by the layered hexagonal structure, in meV per formula unit": {"r²SCAN+rVV10": -6.2, "r²SCAN": -6.1, "PBEsol": -11.3, "LDA": -10.6, "HSE06": -7.9, "methods_agree_on_the_sign": "yes"}, "the barrier on the lowest free path found, in meV per formula unit": {"r²SCAN+rVV10": -32.3, "r²SCAN": -31.4, "PBEsol": -31.6, "LDA": -32.6, "HSE06": -31.9, "methods_agree_on_the_sign": "yes"}, "the polarisation that reverses by the layered hexagonal structure, in μC/cm²": {"r²SCAN+rVV10": -12.9, "r²SCAN": -12.6, "PBEsol": -13.2, "LDA": -13.7, "methods_agree_on_the_sign": "yes"}}, "r²SCAN+rVV10_structure_at_the_top_by_the_layered_hexagonal_structure": {"cell_A": [[10.324, 0.0, 0.0], [0.0, 11.921, 0.0], [0.0, 0.0, 8.756]], "fractional_positions": {"Al": "0.0021 0.9978 0.9707; 0.1682 0.2366 0.9728; 0.9979 0.1577 0.2093; 0.1728 0.4098 0.2109; 0.9933 0.9999 0.4687; 0.9974 0.1523 0.7287; 0.0056 0.4977 0.9785; 0.1653 0.7608 0.9611; 0.1659 0.9270 0.2158; 0.0066 0.5026 0.4607; 0.1654 0.7593 0.4780; 0.0009 0.6748 0.7279; 0.1602 0.9225 0.7236; 0.3300 0.9964 0.9669; 0.4996 0.2439 0.9719; 0.3399 0.1611 0.2058; 0.4954 0.4045 0.2196; 0.5075 0.2423 0.4661; 0.3402 0.1545 0.7321; 0.3341 0.4982 0.9755; 0.4970 0.7616 0.9650; 0.4983 0.9251 0.2179; 0.4978 0.7581 0.4734; 0.5038 0.9214 0.7207; 0.8372 0.2404 0.9718; 0.6657 0.1653 0.2197; 0.6672 0.0054 0.4674; 0.8319 0.2346 0.4666; 0.6669 0.1598 0.7193; 0.8294 0.7615 0.9651; 0.8320 0.9282 0.2136; 0.6592 0.4985 0.4628; 0.6595 0.6748 0.7216; 0.8324 0.9260 0.7272", "Y": "0.1689 0.2388 0.4661; 0.1667 0.4118 0.7286; 0.0027 0.6739 0.2147; 0.8366 0.4111 0.7158; 0.6638 0.5018 0.9752; 0.8285 0.7580 0.4805", "Sc": "0.3360 0.9936 0.4736; 0.5004 0.4068 0.7170; 0.3327 0.6767 0.2157; 0.3383 0.5056 0.4615; 0.3333 0.6776 0.7230; 0.6638 0.0033 0.9733; 0.8391 0.4031 0.2246; 0.6561 0.6767 0.2204", "N": "0.0000 0.9992 0.2216; 0.1703 0.2398 0.2069; 0.9849 0.1543 0.4770; 0.1627 0.4235 0.4638; 0.9980 0.9959 0.7340; 0.1672 0.2211 0.7438; 0.9990 0.1598 0.9793; 0.1708 0.4122 0.9877; 0.0146 0.4896 0.2192; 0.1741 0.7737 0.2255; 0.0165 0.6623 0.4904; 0.1496 0.9183 0.4803; 0.0019 0.5198 0.7382; 0.1557 0.7645 0.7319; 0.9994 0.6732 0.9637; 0.1658 0.9224 0.9749; 0.3322 0.0022 0.2210; 0.5003 0.2423 0.2221; 0.3575 0.1610 0.4819; 0.5070 0.4024 0.4693; 0.3333 0.9928 0.7323; 0.5033 0.2315 0.7330; 0.3382 0.1590 0.9744; 0.4826 0.4028 0.9829; 0.3365 0.4922 0.2191; 0.4956 0.7702 0.2270; 0.3315 0.6858 0.4778; 0.5154 0.9157 0.4777; 0.3431 0.5065 0.7325; 0.5084 0.7643 0.7286; 0.3325 0.6715 0.9745; 0.4878 0.9183 0.9776; 0.6638 0.0043 0.2289; 0.8346 0.2295 0.2279; 0.6666 0.1662 0.4739; 0.8396 0.4131 0.4656; 0.6651 0.0009 0.7251; 0.8341 0.2241 0.7281; 0.6679 0.1775 0.9813; 0.8528 0.4021 0.9823; 0.6554 0.4932 0.2370; 0.8217 0.7713 0.2161; 0.6434 0.6606 0.4809; 0.8297 0.9392 0.4812; 0.6592 0.5139 0.7151; 0.8289 0.7588 0.7389; 0.6610 0.6885 0.9714; 0.8419 0.9212 0.9756"}}, "run_times": ["one route's r²SCAN+rVV10 relaxations and elastic bands in our DFT code, with starts and steps from PET-MAD (96 atoms): 974 s on 8 vCPUs (AMD EPYC).", "a search for paths with PET-MAD, and its r²SCAN+rVV10 saddles in our DFT code, 2 runs (96 atoms): 2,348 to 4,983 s each on 16 vCPUs (AMD EPYC).", "r²SCAN+rVV10 single points in our DFT code, with a search for lower electronic states and Bader charges (96 atoms): 430 s on 16 vCPUs (AMD EPYC).", "the phases, bands and saddle relaxed again in r²SCAN, in our DFT code, with steps from PET-MAD (96 atoms): 695 s on 8 vCPUs (AMD EPYC).", "r²SCAN single points in our DFT code, with a search for lower electronic states (96 atoms): 303 s on 16 vCPUs (Intel Xeon).", "the phases, bands and saddle relaxed again in PBEsol, in our DFT code, with steps from PET-MAD (96 atoms): 453 s on 8 vCPUs (AMD EPYC).", "PBEsol single points in our DFT code, with a search for lower electronic states (96 atoms): 72 s on 16 vCPUs (Intel Xeon).", "the phases, bands and saddle relaxed again in LDA, in our DFT code, with steps from PET-MAD (96 atoms): 367 s on 8 vCPUs (AMD EPYC).", "LDA single points in our DFT code, with a search for lower electronic states (96 atoms): 54 s on 16 vCPUs (AMD EPYC).", "HSE06 single points in our DFT code, with a search for lower electronic states (96 atoms): 43 s on one H200.", "r²SCAN+rVV10 single points in our DFT code, with a search for lower electronic states and Berry phases (96 atoms): 319 s on 16 vCPUs (AMD EPYC).", "r²SCAN single points in our DFT code, with a search for lower electronic states and Berry phases (96 atoms): 276 s on 16 vCPUs (AMD EPYC).", "PBEsol single points in our DFT code, with a search for lower electronic states and Berry phases (96 atoms): 50 s on 16 vCPUs (AMD EPYC).", "LDA single points in our DFT code, with a search for lower electronic states and Berry phases (96 atoms): 69 s on 16 vCPUs (AMD EPYC)."]}